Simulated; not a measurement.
{"formula": "Ni2Sb3Te", "space_group": "Pm", "property": "plasma frequency and Fermi velocity", "method": {"name": "r²SCAN", "program": "The DFT code and BoltzTraP2 26.3.1", "known_error": "In our tests on 28 metals, its plasma frequencies missed the measured ones by 13% in the median and were mostly too high, most of all in the magnets Fe and FeSn, at 1.7 and 2.6 times the measured."}, "notes": ["BoltzTraP2 interpolated the bands from 1152 irreducible k-points. The sums over the Fermi surface are at 300 K, without spin–orbit coupling. The plasma frequency is Drude's, unscreened. All electrons are taken to have one mean free path λ, which isn't calculated. Correlations that make electrons heavier are left out."], "values": {"plasma_frequency_eV": 4.28, "rms_fermi_velocity_1e5_m_per_s": 5.99, "resistivity_times_mean_free_path_1e-16_ohm_m2": 16.9, "lowest_plasma_frequency_eV": 3.96, "highest_plasma_frequency_eV": 4.57, "resistivity_times_mean_free_path_along_best_axis_1e-16_ohm_m2": 14.9, "resistivity_times_mean_free_path_along_worst_axis_1e-16_ohm_m2": 19.3}, "structure": {"cell": {"a": 5.267, "b": 3.908, "c": 6.283, "beta": 90.09}, "sites": [["Ni", "1a", 0, 0, 0], ["Ni", "1b", 0.5004, 0.5, 0.4998], ["Sb", "1a", 0.2212, 0, 0.6369], ["Sb", "1a", 0.7804, 0, 0.3649], ["Sb", "1b", 0.7269, 0.5, 0.8564], ["Te", "1b", 0.2822, 0.5, 0.1372]], "relaxed_in": "r²SCAN", "starting_structure": "a calculated one from the Open Quantum Materials Database"}, "ground_state": {"method": "r²SCAN", "program": "dft", "energy_above_hull_meV_per_atom": 13, "magnetic_order": "none"}, "notes_on_the_results": {"notes": ["The plasma frequency is 4.57 eV along b, 4.30 at 17° from [101] and 3.96 at 7° from [10−1], with a root mean square of 4.28. On their own k-mesh, these sums have 0.42 states per eV and atom at the Fermi level.", "The resistivity times λ is 14.9 × 10⁻¹⁶ Ω m² along b, 16.9 at 16° from [101] and 19.3 at 6° from [10−1], with a harmonic mean of 16.9."]}, "run_times": {"this_property": ["r²SCAN single point with band energies (6 atoms, 320 k-points, bands at 168 k-points): 28 s on 4 vCPUs (AMD EPYC).", "r²SCAN single point with band energies, 4 runs (6 atoms, 320 k-points): from 14 s (bands at 416 k-points) to 27 s (bands at 1,152 k-points) on 16 vCPUs (AMD EPYC), summing to 76 s.", "BoltzTraP2, band interpolation and Boltzmann transport, 3 runs (6 atoms, 5 bands): from 4 s (168 irreducible k-points) to 8 s (1,152 irreducible k-points) on 4 vCPUs (AMD EPYC), summing to 17 s.", "Together these used 23 vCPU-minutes."]}}